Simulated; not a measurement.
{"formula": "In3AlP4", "space_group": "P-43m", "property": "Seebeck coefficient against doping and temperature", "of": {"carriers": "electrons"}, "method": {"name": "Boltzmann equation at a constant relaxation time, on HSE06's bands with spin–orbit coupling, as our own script fitted them to its levels and r²SCAN's", "program": "The DFT code and BoltzTraP2 26.3.1"}, "notes": ["BoltzTraP2 interpolated the bands from 121 k-points that symmetry leaves distinct, and misses further points near the edges by about 2 meV.", "Each mass is that of one parabolic band with as many electrons and the same conductivity or Seebeck coefficient.", "While one sign of carrier conducts, the coefficient depends on how the relaxation time changes with energy, and not on its length. The second set of values has scattering in proportion to the density of states, which in doped crystals missed measurements by more, nearly always falling short, and sometimes had the wrong sign.", "Doping only moves the Fermi level in the static crystal's bands, which is crude at 10²¹ per cm³. Phonon drag and polarons are left out, and whether the crystal can be so doped or so heated isn't calculated.", "The remaining notes are on the crystal's structure and ground state.", "The gap in r²SCAN is typically 20 to 30% too narrow, by our tests."], "caution": "Some of these results are doubtful; see the notes after them.", "values": {"net_doping_per_cm3": [1e+18, 1e+19, 1e+20, 1e+21], "seebeck_coefficient_microvolt_per_K": {"300 K": [-244, -88, -31, null], "600 K": [-336, -158, -87, null], "900 K": [-414, -233, -153, null]}, "seebeck_coefficient_with_scattering_by_density_of_states_microvolt_per_K": {"300 K": [-193, -49, 21, null], "600 K": [-275, -98, 20, null], "900 K": [-329, -142, -1, null]}, "conductivity_over_relaxation_time_1e18_per_ohm_m_s": {"300 K": [0.19, 1.7, 9.5, null], "600 K": [0.17, 1.5, 9.3, null], "900 K": [0.14, 1.3, 8.9, null]}, "fermi_level_above_the_conduction_band_bottom_eV": {"300 K": [0.0, 0.11, 0.39, null], "600 K": [-0.07, 0.08, 0.36, null], "900 K": [-0.17, 0.03, 0.31, null]}, "conductivity_mass_in_electron_masses": {"300 K": [0.15, 0.17, 0.3, null], "600 K": [0.17, 0.18, 0.3, null], "900 K": [0.2, 0.22, 0.32, null]}, "seebeck_mass_in_electron_masses": {"300 K": [0.14, 0.14, 0.23, null], "600 K": [0.15, 0.15, 0.33, null], "900 K": [0.18, 0.2, 0.45, null]}, "highest_power_factor_over_relaxation_time_1e10_W_per_m_K2_s": {"300 K": 7.0, "600 K": 30, "900 K": 71}, "doping_at_that_power_factor_per_cm3": {"300 K": 3e+20, "600 K": 3e+20, "900 K": 4e+20}, "seebeck_coefficient_at_that_power_factor_microvolt_per_K": {"300 K": -61, "600 K": -113, "900 K": -153}, "with_a_coefficient_of_at_least_100_microvolt_per_K": {"highest_power_factor_over_relaxation_time_1e10_W_per_m_K2_s": {"300 K": 1.4}, "doping_at_that_power_factor_per_cm3": {"300 K": 4e+18}, "seebeck_coefficient_at_that_power_factor_microvolt_per_K": {"300 K": -136}}, "gap_of_these_bands_eV": 1.98}, "structure": {"cell": {"a": 5.793}, "sites": [["In", "3c", 0, 0.5, 0.5], ["Al", "1a", 0, 0, 0], ["P", "4e", 0.2386, 0.2386, 0.2386]], "relaxed_in": "r²SCAN", "starting_structure": "a calculated one from the Alexandria database"}, "ground_state": {"method": "r²SCAN", "program": "dft", "energy_above_hull_meV_per_atom": 9, "magnetic_order": "none"}, "notes_on_the_results": {"notes": ["The bands are r²SCAN's, corrected by a fit to HSE06's own levels at 52 k-points. Near the edges the fit misses a point that is left out of it by about 2 meV, on average.", "The bands have a gap of 1.98 eV, against a gap of 1.66 eV in r²SCAN with spin–orbit coupling.", "Within 0.3 eV of their bottom, the conduction bands have minima at Γ (one valley).", "A null Seebeck coefficient at one doping is where the Fermi level would lie over 0.5 eV beyond the gap, which wasn't calculated.", "The highest power factor is sought among the dopings of 10¹⁷ to 10²¹ per cm³ that give the coefficient the carriers' own sign, and leave the Fermi level within 0.5 eV of the gap. At 300, 600 and 900 K it is still rising at one of those limits. At 300 K its coefficient is under 100 μV/K in size, so the carriers' own conduction of heat would leave a poor thermoelectric."], "on_the_method": {"known_error": "In our only tests with gaps over 1 eV in r²SCAN, on three oxides and TiCoSb, whose gaps reach 2.2 eV, it fell short of all 14 measured coefficients, typically by a third."}}, "run_times": {"this_property": ["r²SCAN+SOC single point with band energies, 3 runs (8 atoms, 54 k-points): from 13 s (bands at 2 k-points) to 22 s (bands at 19 k-points) on 4 vCPUs (AMD EPYC), summing to 48 s.", "r²SCAN+SOC single point with band energies, 2 runs (8 atoms, 54 k-points): 13 s (bands at 59 k-points) and 16 s (bands at 77 k-points) on 16 vCPUs (AMD EPYC).", "Gaussian-process model of a hybrid's correction to the bands, 3 runs: 1 to 2 s each on 4 vCPUs (AMD EPYC), summing to 5 s.", "HSE06+SOC single point with band energies, 2 runs (8 atoms, 32 k-points, light settings): 2.5 min (bands at 20 k-points) and 2.8 min (bands at 26 k-points) on 16 vCPUs (AMD EPYC).", "BoltzTraP2, band interpolation and Boltzmann transport (8 atoms, 22 bands, 121 irreducible k-points): 13 s on 4 vCPUs (AMD EPYC).", "BoltzTraP2, band interpolation and search for valleys (8 atoms, 22 bands, 121 irreducible k-points): 10 s on 4 vCPUs (AMD EPYC).", "Together these used 98 vCPU-minutes."]}}